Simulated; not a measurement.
{"formula": "Mn3O4", "space_group": "Pbcm", "property": "magnetic ground state among collinear orders", "method": {"name": "r²SCAN+U (U = 1.7 eV on Mn)", "program": "dft", "known_error": "On oxides and halides with a U in our tests, it told rightly whether a magnet has a net moment or is an antiferromagnet in 158 of 184, missed measured ordered moments by 0.3 μB on average, and gave an order to 10 of 11 that really have none. Its competing phases and elements may have used one too. Put on one zero, their energies agreed within 0.13 meV per atom in nine of ten, but about one magnetic run in fifty ended in another state."}, "notes": ["The moments are spins alone, and a site's is that within a sphere whose radius is about 0.4 of its atom's shortest bond.", "A label such as Mn1 counts that element's sites, in the structure's order.", "The measured crystal that matches it was made under high pressure, and may be only metastable at normal pressure.", "A real form can lie above another if it is made at high pressure or temperature. DFT can also misrank two forms, as r²SCAN puts rutile above anatase, and hcp Co above bcc.", "In our tests on oxides of divalent Mn or Ni, the gap in r²SCAN with a U was mostly too narrow, by up to 1.8 eV."], "caution": "Some of these results are doubtful; see the notes after them.", "values": {"magnetic_order": "antiferromagnetic", "kind_of_order_is_decided_in_this_method": true, "net_moment_μB_per_formula_unit": 0.0, "site_moments_μB": {"Mn1": [4.21, -4.21], "Mn2": [3.37, -3.37]}, "list_of_orders": [{"order": "the ground state's order (spins opposed in all of the Mn2–Mn2 pairs at 2.92 Å, all at 2.98 Å, all of the Mn1–Mn1 pairs at 3.03 Å, all of the Mn1–Mn2 pairs at 3.12 Å, none at 4.09 Å, none of the Mn2–Mn2 pairs at 4.25 Å and all of the Mn1–Mn1 pairs at 5.24 Å)", "energy_meV_per_magnetic_atom": -28}, {"order": "spins opposed in all of the Mn2–Mn2 pairs at 2.92 Å, all at 2.98 Å, all of the Mn1–Mn1 pairs at 3.03 Å, half of the Mn1–Mn2 pairs at 3.12 Å, half at 4.09 Å, none of the Mn2–Mn2 pairs at 4.25 Å and none of the Mn1–Mn1 pairs at 5.24 Å", "energy_meV_per_magnetic_atom": -21}, {"order": "spins opposed in all of the Mn2–Mn2 pairs at 2.92 Å, all at 2.98 Å, all of the Mn1–Mn1 pairs at 3.03 Å, none of the Mn1–Mn2 pairs at 3.12 Å, all at 4.09 Å, none of the Mn2–Mn2 pairs at 4.25 Å and all of the Mn1–Mn1 pairs at 5.24 Å", "energy_meV_per_magnetic_atom": -20}, {"order": "parallel spins", "energy_meV_per_magnetic_atom": 0}, {"order": "spins opposed in all of the Mn2–Mn2 pairs at 2.92 Å, all at 2.98 Å, none of the Mn1–Mn1 pairs at 3.03 Å, all of the Mn1–Mn2 pairs at 3.12 Å, all at 4.09 Å, all of the Mn2–Mn2 pairs at 4.25 Å and all of the Mn1–Mn1 pairs at 5.24 Å", "energy_meV_per_magnetic_atom": 5.9}]}, "measured": ["Measured on Mn3O4 (body-centred tetragonal, I41/amd): saturation moment per atom 0.264 μB (0 K).", "Measured on Mn3O4 (spinel): saturation moment per atom 0.264 μB (4 K)."], "structure": {"cell": {"a": 3.026, "b": 9.818, "c": 9.613}, "sites": [["Mn", "4d", 0.1918, 0.1437, 0.25], ["Mn", "8e", 0.2952, 0.6156, 0.5694], ["O", "4c", 0.125, 0.25, 0], ["O", "4d", 0.3049, 0.7989, 0.25], ["O", "8e", 0.2966, 0.5297, 0.1117]], "relaxed_in": "r²SCAN+U (U = 1.7 eV on Mn)", "starting_structure": "a measured one from the Crystallography Open Database"}, "ground_state": {"method": "r²SCAN+U", "program": "dft", "energy_above_hull_meV_per_atom": 42}, "notes_on_the_results": {"notes": ["By their coarse meshes of k-points, the list's energies can be several meV off.", "The crystal lies 42 meV per atom above another structure of this formula, a measured one (COD 9001963) in space group I4_1/amd.", "Spins are opposed in all of the Mn2–Mn2 pairs at 2.91 Å and in all at 2.96 Å. The pairs that O bridges at over 140° are Mn–O–Mn at 4.11 to 4.54 Å (154 to 171°), all parallel; and Mn–O–Mn at 5.24 Å (171°), all opposed.", "This is the lowest state found from 66 collinear starts. The list's distances and energies, per Mn, are from rougher runs with fewer k-points, on the structure relaxed from parallel spins. With the two compared states relaxed and with the full k-points, this state lies 30 meV per Mn below parallel spins. The list leaves out further states, from −18.1 up.", "The electrons with a U may settle in several states, and this is the lowest that a search found in this cell."]}}